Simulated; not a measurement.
{"formula": "YNiSn", "space_group": "Pnma", "property": "electric field gradients and quadrupole couplings", "method": {"name": "r²SCAN", "program": "our DFT code", "known_error": "In our tests on 74 crystals, 83 quadrupole couplings of various elements lay typically 10% from the measured ones, and within 25% four times in five, though small ones can be far off."}, "notes": ["The gradients are for atoms at rest. Vzz is the tensor's principal value of largest size. A coupling is the size of eQVzz/h, for the isotope's tabulated quadrupole moment Q (Stone, IAEA, INDC(NDS)-0833, 2021).", "Spin–orbit coupling is left out, which can move the gradients at and beside Sn. In our tests it moved some heavy elements' by next to nothing, and Bi's in Bi₂Se₃ by over half.", "The gradient at Ni is less sure than the known error says. In our repeats of gradients over 0.3 × 10²¹ V/m² that passed our other checks, our DFT code's and VASP's sizes differed by over a quarter at 17 of 48 sites of Ni and 12 of 44 of Ir, against 4% of all others."], "caution": "Some of these results are doubtful; see the notes after them.", "values": {"sites": {"Y": {"Vzz_1e21_V_per_m2": -1.59, "asymmetry": 0.96}, "Ni": {"Vzz_1e21_V_per_m2": 2.17, "asymmetry": 0.97, "Vzz_axis": "towards a neighbouring Sn", "isotope": "61Ni", "quadrupole_coupling_size_MHz": 8.49, "highest_NQR_line_MHz": 4.86}, "Sn": {"Vzz_1e21_V_per_m2": 10.1, "asymmetry": 0.12}}}, "structure": {"cell": {"a": 7.145, "b": 4.448, "c": 7.646}, "sites": [["Y", "4c", 0.0132, 0.25, 0.2029], ["Ni", "4c", 0.302, 0.25, 0.915], ["Sn", "4c", 0.1904, 0.25, 0.5871]], "relaxed_in": "r²SCAN", "starting_structure": "a measured one from the Crystallography Open Database"}, "ground_state": {"method": "r²SCAN", "program": "our DFT code", "energy_above_hull_meV_per_atom": 0, "magnetic_order": "none"}, "notes_on_the_results": {"notes": ["By Löwdin's projections, Ni's d orbitals hold 8.91 electrons, and dxy + dx²−y² − (dxz + dyz)/2 − dz² is −0.01, with z along the axis of Vzz. These counts move charge from anions to cations, so they compare only between sites with like neighbours, and to about 0.03 electron. A positive imbalance makes Vzz more positive, but uneven p orbitals, which aren't counted, often outweigh it.", "At Y and Sn, a coarser mesh of k-points may change the gradient by up to a quarter, or by 0.04 × 10²¹ V/m² where it is small.", "Where the asymmetry is near 1, Vzz's sign and axis say little.", "The remaining notes are on the crystal's structure and ground state.", "Learned potentials relaxed some other structures of this formula and put them higher, and DFT didn't calculate them, so one may still be lower."]}, "run_times": {"this_property": ["Our DFT code, r²SCAN single point with electric field gradients, 2 runs (12 atoms): 11 s (400 k-points) and 17 s (770 k-points) on 16 vCPUs (AMD EPYC).", "Our DFT code, r²SCAN single point (12 atoms, 400 k-points): 19 s on 16 vCPUs (AMD EPYC).", "Together these used 13 vCPU-minutes."]}}